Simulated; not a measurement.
{"formula": "Rb2Cu(H2P2O7)2·2H2O", "space_group": "P-1", "property": "band gap and magnetic moments under pressure", "method": {"name": "r²SCAN, from cells of slightly less and more volume with the shape and atoms relaxed, at 0 K", "program": "dft", "known_error": "In our tests of r²SCAN on nine mostly stiff crystals without moments, the gap's dE/d ln V was on average 1.0 eV from the measured one and its dE/dP 7 meV per GPa, though a soft crystal's error per GPa can be many times that, and those tests say nothing of a magnet's slopes."}, "notes": ["The remaining notes are on the crystal's structure and ground state.", "r²SCAN can choose the wrong magnetic order, or give one to a crystal that really has none."], "caution": "The crystal's structure or ground state is in some doubt; see the notes after the results.", "structure": {"cell": {"a": 6.887, "b": 7.458, "c": 7.827, "alpha": 83.72, "beta": 71.87, "gamma": 84.32}, "sites": [["Rb", "2i", 0.3906, 0.7738, 0.2205], ["Cu", "1a", 0, 0, 0], ["H", "2i", 0.1154, 0.3164, 0.7636], ["H", "2i", 0.132, 0.1864, 0.6157], ["H", "2i", 0.2477, 0.4557, 0.0287], ["H", "2i", 0.4457, 0.2298, 0.3952], ["P", "2i", 0.1734, 0.2302, 0.2334], ["P", "2i", 0.2472, 0.6885, 0.7577], ["O", "2i", 0.0552, 0.2133, 0.7385], ["O", "2i", 0.0659, 0.7284, 0.6657], ["O", "2i", 0.1969, 0.1136, 0.0815], ["O", "2i", 0.2312, 0.8286, 0.887], ["O", "2i", 0.2391, 0.4956, 0.8388], ["O", "2i", 0.2648, 0.4162, 0.1536], ["O", "2i", 0.264, 0.1497, 0.3781], ["O", "2i", 0.435, 0.7122, 0.5854]], "relaxed_in": "r²SCAN", "starting_structure": "a calculated one from the Materials Project"}, "values": {"gap_slope_with_pressure_meV_per_GPa": -258, "gap_slope_with_log_volume_eV": 4.39, "least_direct_gap_slope_with_log_volume_eV": 4.35, "log_moment_slope_with_log_volume": null, "hydrostatic_bulk_modulus_GPa": 17.0}, "ground_state": {"method": "r²SCAN", "program": "dft", "energy_above_hull_meV_per_atom": 5, "band_gap_eV": 1.47, "magnetic_order": "ferromagnetic", "kind_of_order_is_decided_in_this_method": false}, "notes_on_the_results": {"notes": ["With 2% less and more volume (steps of 0.02 in ln V), and the shape and atoms relaxed, in the same magnetic order, the pressure changes by +0.35 and −0.33 GPa, which is a bulk modulus of 17.0 GPa. Each 1% of volume changes a by 0.23%, b by 0.29% and c by 0.27%, and the angles too.", "The r²SCAN gap changes by −85 meV when squeezed and by +91 meV when stretched, so dE/d ln V is 4.39 eV and dE/dP is −258.3 meV per GPa.", "The least direct gap changes by −83 meV when squeezed and by +91 meV when stretched, so its dE/d ln V is 4.35 eV and its dE/dP is −256.0 meV per GPa.", "The moments are too weak for a slope, at 0.036 μB per atom. From the squeezed cell to the stretched one, the integral of the spin density's size is 0.035, 0.036 and 0.036 μB per atom.", "The remaining notes are on the crystal's structure and ground state.", "The magnetic order is undecided, since the lowest states are too close to rank with confidence.", "Without a U, the gap in r²SCAN of a compound with moments on an open d shell can be several times too narrow."]}, "run_times": {"this_property": ["r²SCAN relaxation in a fixed cell, 11 runs (31 atoms, 120 k-points, spin-polarised): from 72 s (3 steps) to 2.5 min (10 steps) on 16 vCPUs (AMD EPYC), summing to 21 min.", "r²SCAN single point with band energies, 3 runs (31 atoms, 120 k-points, bands at 68 k-points, spin-polarised): 44 to 49 s each on 16 vCPUs (AMD EPYC), summing to 2.3 min.", "Together these used 6.1 vCPU-hours."]}}